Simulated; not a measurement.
{"formula": "Cu3CdTi4O12", "space_group": "Im-3", "property": "the electronic and static permittivities, Born charges and optical vibrations at Γ", "method": {"name": "the dielectric response, starting from the crystal as relaxed in RPBE", "program": "our DFT code", "run_in": "RPBE", "as_run": ["Our DFT code calculated the response to a field and the vibrations at Γ by perturbation theory in RPBE, for the relaxed crystal, in its magnetic order."], "by_quantity": ["birefringence: RPBE, of the electrons alone, at long wavelengths; in size", "refractive index: RPBE, of the electrons alone, at long wavelengths"], "in_general": "Perturbation theory gives the electronic permittivity and, except in most magnets, the Born charges. Where it can't take the ground state's functional, another stands in. Harmonic vibrations give the ions' part. Against measurements, r²SCAN's electronic permittivity was typically 5% off (HSE06's 2%), at worst 31% high or 66% low, and the top frequency 3%. Across 120 crystals, r²SCAN's static permittivity was typically 4% off below 20, and 21% above. Our DFT code gives the electrons' response and force constants. A repeat uses VASP. Our own scripts take slopes where runs give only forces or Berry phases, impose symmetry and sum rules, find the modes, and apply Gonze and Lee's formulas.", "caveats": ["In our tests r²SCAN's ε∞ was 7% above measurement in GaAs, but 29% in Cu₂O, whose band edge has d states."]}, "notes": ["Our DFT code calculated the response to a field and the vibrations at Γ by perturbation theory in RPBE, for the relaxed crystal, in its magnetic order."], "caution": "Some of these results are doubtful; see the notes after them.", "structure": {"cell": {"a": 7.519}, "sites": [["Cu", "6b", 0, 0.5, 0.5], ["Cd", "2a", 0, 0, 0], ["Ti", "8c", 0.25, 0.25, 0.25], ["O", "24g", 0, 0.1792, 0.3041]], "relaxed_in": "RPBE", "starting_structure": "a measured one from the Crystallography Open Database"}, "values": {"electronic_permittivity": 10.4, "static_permittivity": null, "refractive_index": 3.226, "birefringence": 0, "lowest_optical_vibration_at_Γ_in_cm⁻¹": -91, "highest_vibration_at_Γ_without_the_longitudinal_shift_in_cm⁻¹": 664, "highest_vibration_at_Γ_with_the_longitudinal_shift_in_cm⁻¹": 664}, "notes_on_the_results": {"notes": ["Electronic permittivity ε∞, with the ions held: 10.40. Well below the gap and above the vibrations, the mean gives a refractive index of 3.226. In RPBE, whose gaps are usually too narrow, the least direct gap is only 0.66 eV, so the index and the figures that follow from it may be too large. In our tests r²SCAN's ε∞ was 7% above measurement in GaAs, but 29% in Cu₂O, whose band edge has d states.", "Born charges in e, as means over directions: Cu +1.90 (principal values +1.12, +2.19 and +2.39), Cd +2.77, Ti +7.20, O −3.11 (principal values −5.27, −2.43 and −1.62).", "The static permittivity is too unsure to count as a result. A vibration at Γ is imaginary, at 91i cm⁻¹, so in RPBE the crystal would distort, unless zero-point motion or heat holds it. The ions' response holds only at a minimum. Moving the atoms along the vibration at 91i cm⁻¹ would lower the space group to Imm2 or R3, or further, depending on how its components are combined. From the electrons and the real vibrations alone, the static permittivity would be 46.7.", "Optical vibrations at Γ, without the longitudinal shift, run from 91i to 664 cm⁻¹, and number 57. Other imaginary ones lie at 80i and 42i cm⁻¹. The lowest one's kinetic energy is 54% Ti and 30% O, and the highest one's 100% O. With the field that a long polar wave brings, the polar vibrations reach 598 cm⁻¹ at most, so the highest frequency is still the 664 of one that isn't polar."], "on_the_method": {"caveats": ["In RPBE, whose gaps are usually too narrow, the least direct gap is only 0.66 eV, so the index and the figures that follow from it may be too large.", "The static permittivity is too unsure to count as a result. A vibration at Γ is imaginary, at 91i cm⁻¹, so in RPBE the crystal would distort, unless zero-point motion or heat holds it.", "Other imaginary ones lie at 80i and 42i cm⁻¹."]}}, "run_times": {"this_calculation": ["Our DFT code, RPBE DFPT Γ-point phonons, permittivity and Born charges with their ground state (40 atoms, 5×5×5 k-mesh, 6×6×6 k-mesh for the field's response in a reduced basis, spin-polarised): 21 min on 32 vCPUs (AMD EPYC)."]}}